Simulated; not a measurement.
{"formula": "Ba2US6", "space_group": "P4_2/nmc", "property": "magnetic ordering temperature, exchange couplings and magnons", "method": {"name": "r²SCAN+rVV10 fit to collinear orders' energies, with a classical Monte Carlo", "program": "The DFT code and UppASD 6.0.2", "known_error": "Our tests had too few crystals with such spins to give its error."}, "notes": ["These values belong to the calculated collinear order, which may well not be the real one, and another order would have others.", "The couplings are from the energies of collinear orders, with the relaxed crystal held. 10 runs were made, in cells of up to 36 atoms. The k-meshes have 30 to 50 points. The order's distortion, which is averaged out of the structure, is left out of these runs too. It lowers the calculated order, so the model can understate that order's stability and its ordering temperature.", "The Curie–Weiss temperature is much rougher than an ordering temperature, and can have the wrong sign where couplings compete.", "With the same couplings, quantum spins S would have mean-field and Curie–Weiss temperatures (S + 1)/S times as large as these classical ones.", "The remaining notes are on the crystal's structure and ground state.", "A partly filled 5f shell has several states in r²SCAN, and a calculation can end in one that is up to 0.1 eV per atom above the lowest, with another gap and another ranking of the magnetic orders.", "The ground state's moments on uranium are the spins alone, without the orbital moments that spin–orbit coupling brings. The real moments on uranium, and their order, may be quite different, or they may vanish.", "r²SCAN puts the filled 5f levels of uranium too high and the empty ones too low, so the real gap may be much wider than r²SCAN's.", "With spin–orbit coupling a gap in r²SCAN+rVV10 is usually too narrow, so it needn't be nearer the real one than the gap without.", "r²SCAN+rVV10 can choose the wrong magnetic order, or give one to a crystal that really has none."], "caution": "Some of these results are doubtful; see the notes after them.", "structure": {"origin_choice": 2, "cell": {"a": 5.444, "c": 15.74}, "sites": [["Ba", "4c", 0.75, 0.25, 0.116], ["U", "2a", 0.75, 0.25, 0.75], ["S", "4d", 0.25, 0.25, 0.2274], ["S", "8g", 0.25, 0.559, 0.4166]], "relaxed_in": "r²SCAN+rVV10", "starting_structure": "a measured one from the Crystallography Open Database"}, "values": {"curie_temperature_K": null}, "ground_state": {"method": "r²SCAN+rVV10", "program": "dft", "energy_above_hull_meV_per_atom": 0, "magnetic_order": "ferromagnetic", "kind_of_order_is_decided_in_this_method": false}, "notes_on_the_results": {"notes": ["The fit is too poor for any of the figures below to be given as a value. Such a misfit comes from couplings of more than two spins, from orbitals that are filled differently in different orders, or from longer couplings than could be fitted.", "They are fitted to E = −Σ J e·e over pairs of unit vectors, so a positive J favours parallel spins. There are 3 couplings, out to 8.8 Å, which take in those of longer bonds. Of the couplings, 2 are too small to tell from none, and taken as none. The fit misses the energies by 39 meV per spin, where those energies span 130 meV per spin. The spins are U 2.0 μB, by the orders' net moments. Spin–orbit coupling is left out, and the functional describes the f moments of U badly, so what follows may be far from the truth.", "The chief couplings in meV, each with the first atom's number of such neighbours: U–U −13.0 (4 at 5.44 Å).", "All of one atom's couplings add up to: U −51.8 meV.", "Cooled in UppASD, the model ends in a spiral or canted state, 52 meV per spin below this order. In that state the U–U pairs at 5.44 Å that are parallel in this order have a mean cosine of −1.00. The gain is under twice what the fit misses its own energies by, so it doesn't show which state is really lower.", "In a classical Monte Carlo (UppASD) the cooled state orders at 87 K, against 201 K in mean field. That state isn't the collinear order that was calculated. In one direction its order has next to no stiffness, since its layers or chains are hardly coupled or since couplings cancel, and a lone layer or chain of such spins never quite orders. So the Monte Carlo's figure is only an estimate: the temperature at which the order spreads across the finite sample that was simulated, or across one of its layers. Whether and where the real crystal orders would depend on its anisotropy and on quantum fluctuations, which are left out. The Curie–Weiss temperature is −201 K.", "The remaining notes are on the crystal's structure and ground state.", "The magnetic order is undecided, since the lowest states are too close to rank with confidence.", "A distortion to a lower symmetry strains the crystal by up to 0.5% and shifts atoms by up to 0.02 Å, which is averaged out in the structure that is given."]}, "run_times": {"this_property": ["r²SCAN+rVV10 single point, 10 runs (spin-polarised): from 28 s (18 atoms, 50 k-points) to 3.3 min (36 atoms, 32 k-points) on 16 vCPUs (AMD EPYC), summing to 15 min.", "UppASD, classical Heisenberg Monte Carlo temperature scan with the model's ground state (2 spins and 4 couplings per cell, supercells of some thousands of spins): 87 s on 16 vCPUs (AMD EPYC).", "Together these used 4.5 vCPU-hours."]}}